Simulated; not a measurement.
{"formula": "TlInF3", "space_group": "I4/mmm", "property": "spin–orbit splittings at the band edges", "method": {"name": "r²SCAN with spin–orbit coupling", "program": "dft", "known_error": "In our tests on 11 semiconductors with no atom heavier than tellurium, r²SCAN's split-off energies were typically 5% under the measured ones (in Carrier and Wei, arXiv:cond-mat/0403409), while its gaps are usually too narrow, and its spin splittings have had only one test against measurement (Sakano et al., arXiv:1205.3005)."}, "notes": ["The bands, and so the gap, were made self-consistent with spin–orbit coupling, with no atom moved.", "The crystal has an inversion, which with time reversal keeps every level twofold, so no band's spins are split.", "Coordinates of k are in the reciprocal axes of the conventional cell.", "The remaining notes are on the crystal's structure and ground state.", "Without spin–orbit coupling, the gap in r²SCAN of a halide of Tl or Pb is typically about 10% too narrow."], "caution": "The crystal's structure or ground state is in some doubt; see the notes after the results.", "structure": {"cell": {"a": 4.294, "c": 20.16}, "sites": [["Tl", "4e", 0, 0, 0.1826], ["In", "4e", 0, 0, 0.432], ["F", "4e", 0, 0, 0.3272], ["F", "8g", 0, 0.5, 0.0915]], "relaxed_in": "r²SCAN", "starting_structure": "a guess, made by putting other elements into another crystal's structure, and relaxing or resizing it with learned potentials"}, "values": {"r²SCAN_gap_without_the_coupling_eV": 3.02, "r²SCAN_gap_with_the_coupling_eV": 3.01, "valence_top_at": "near k = (0.5, 0.5, 0.33)", "conduction_bottom_at": "Γ", "valence_spin_splitting_meV": 0, "valence_spin_splitting_coefficient_α_eV_Å": 0, "conduction_spin_splitting_meV": 0, "conduction_spin_splitting_coefficient_α_eV_Å": 0}, "ground_state": {"method": "r²SCAN", "program": "dft", "energy_above_hull_meV_per_atom": 0, "magnetic_order": "none"}, "notes_on_the_results": {"notes": ["Without the coupling, neither edge is a threefold level that lies clear of the other bands, so no split-off energy is given.", "The remaining notes are on the crystal's structure and ground state.", "Learned potentials relaxed some other structures of this formula and put them higher, and DFT didn't calculate them, so one may still be lower."]}, "run_times": {"this_property": ["r²SCAN+SOC single point with band energies (10 atoms, 64 k-points, with a search for the band edges over many further k-points): 10 s on 16 vCPUs (AMD EPYC)."]}}